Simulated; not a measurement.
{"formula": "Sc3TaCo4", "space_group": "Pmmm", "property": "plasma frequency and Fermi velocity", "method": {"name": "r²SCAN", "program": "The DFT code and BoltzTraP2 26.3.1", "known_error": "In our tests on 28 metals, its plasma frequencies missed the measured ones by 13% in the median and were mostly too high, most of all in the magnets Fe and FeSn, at 1.7 and 2.6 times the measured."}, "notes": ["BoltzTraP2 interpolated the bands from 704 irreducible k-points. The sums over the Fermi surface are at 300 K, without spin–orbit coupling. The plasma frequency is Drude's, unscreened. All electrons are taken to have one mean free path λ, which isn't calculated. Correlations that make electrons heavier are left out.", "These are the figures of the magnetic order that is given, and can change much with that order.", "The remaining notes are on the crystal's structure and ground state.", "r²SCAN puts the magnetic metals Cr, Fe and Co too low in energy beside many of their compounds, so one that has been made can seem unstable, most of all where that element is among its competing phases.", "r²SCAN can give a metal moments that are too large, or that the real one lacks, and can choose the wrong order."], "structure": {"cell": {"a": 3.104, "b": 4.417, "c": 8.872}, "sites": [["Sc", "1a", 0, 0, 0], ["Sc", "2r", 0, 0.5, 0.2482], ["Ta", "1c", 0, 0, 0.5], ["Co", "1f", 0.5, 0.5, 0], ["Co", "1h", 0.5, 0.5, 0.5], ["Co", "2s", 0.5, 0, 0.2685]], "relaxed_in": "r²SCAN", "starting_structure": "a guess, made by putting other elements into another crystal's structure, and relaxing or resizing it with learned potentials"}, "values": {"plasma_frequency_eV": 3.61, "rms_fermi_velocity_1e5_m_per_s": 4.86, "resistivity_times_mean_free_path_1e-16_ohm_m2": 19.2, "lowest_plasma_frequency_eV": 2.78, "highest_plasma_frequency_eV": 4.24, "resistivity_times_mean_free_path_along_best_axis_1e-16_ohm_m2": 15.0, "resistivity_times_mean_free_path_along_worst_axis_1e-16_ohm_m2": 29.2, "spin_polarisation_of_current_percent": 54}, "ground_state": {"method": "r²SCAN", "program": "dft", "energy_above_hull_meV_per_atom": 5, "magnetic_order": "ferromagnetic"}, "notes_on_the_results": {"notes": ["The plasma frequency is 4.24 eV along a, 3.65 along b and 2.78 along c, with a root mean square of 3.61.", "The resistivity times λ is 15.0 × 10⁻¹⁶ Ω m² along a, 18.1 along b and 29.2 along c, with a harmonic mean of 19.2.", "The mean plasma frequency is 3.16 eV for the majority spin and 1.73 eV for the minority spin, which add in squares. In these sums the two spins have 0.25 and 0.07 states per eV and atom, with root-mean-square velocities of 4.82 and 5.02 × 10⁵ m/s. With one relaxation time, the current's spin polarisation is 54%, in favour of the majority spin."]}, "run_times": {"this_property": ["r²SCAN single point with band energies, 6 runs (8 atoms, 704 k-points, spin-polarised): from 12 s (bands at 115 k-points) to 25 s (bands at 320 k-points) on 16 vCPUs (AMD EPYC), summing to 1.9 min.", "BoltzTraP2, band interpolation and Boltzmann transport, 3 runs (8 atoms): from 8 s (12 bands, 115 irreducible k-points) to 11 s (13 bands, 704 irreducible k-points) on 4 vCPUs (AMD EPYC), summing to 28 s.", "Together these used 31 vCPU-minutes."]}}